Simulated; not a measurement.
{"formula": "Sc3BiP2", "space_group": "P6_3/mmc", "property": "band gap", "method": {"name": "HSE06, without phonons or spin–orbit coupling, but for the values that name the coupling", "program": "dft", "known_error": "In our tests HSE06 closed several narrow gaps, of up to 0.3 eV, and an optical one of 0.75 eV. A zero can also be false where the real crystal has a lower symmetry."}, "structure": {"cell": {"a": 3.827, "c": 20.051}, "sites": [["Sc", "2a", 0, 0, 0], ["Sc", "4f", "1/3", "2/3", 0.1458], ["Bi", "2b", 0, 0, 0.25], ["P", "4f", "1/3", "2/3", 0.5764]], "relaxed_in": "r²SCAN", "starting_structure": "a guess, made by putting other elements into another crystal's structure, and relaxing or resizing it with learned potentials"}, "values": {"band_gap_eV": 0.0, "band_gap_with_spin_orbit_eV": 0.0}, "ground_state": {"method": "r²SCAN", "program": "dft", "energy_above_hull_meV_per_atom": 6, "band_gap_eV": 0.0, "band_gap_with_spin_orbit_eV": 0.0, "magnetic_order": "none"}, "notes_on_the_results": {"notes": ["When HSE06 is made self-consistent with spin–orbit coupling, there is still no gap."]}, "run_times": {"this_property": ["HSE06 single point with band energies (12 atoms, 98 k-points, bands at 5 k-points): 46 s on 16 vCPUs (AMD EPYC).", "r²SCAN+SOC single point with band energies (12 atoms, 162 k-points, with a search for the band edges over many further k-points): 17 s on 16 vCPUs (AMD EPYC).", "HSE06+SOC single point with band energies (12 atoms, 98 k-points, bands at 2 k-points): 2.5 min on 32 vCPUs (AMD EPYC).", "Together these used 98 vCPU-minutes."]}}